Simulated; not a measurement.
{"formula": "YMg2Ir", "space_group": "Cmcm", "property": "relaxed structure and formation energy", "method": {"name": "r²SCAN", "program": "our DFT code", "known_error": "On alloys and other crystals with few anions or none in our tests, it missed measured formation enthalpies by 0.05 eV per atom and volumes by 1.5% on average. Its competing phases and elements may have used any of our builds. Put on one zero, their energies agreed within 0.13 meV per atom in nine of ten, but about one magnetic run in fifty ended in another state."}, "notes": ["A learned potential took the relaxation's first steps, and DFT finished it. No distortion of lower symmetry was looked for, except any that an order of spins or orbitals brings, so the crystal may be unstable against one.", "The values with spin–orbit coupling rest on a further run, with no atom moved. All the others leave it out. In our tests on six compounds, our DFT code and VASP differed by 0.01 eV per atom on average in the coupling's effect on the formation energy.", "The hull is built from a list of measured and predicted phases of these elements, in the same method. Most of those were relaxed by a learned potential and then loosely by DFT, which in a few left the potential's cell as it was.", "In our tests the cohesive energies of 22 transition metals missed by 0.4 eV per atom on average, and a compound carries its elements' errors in proportion.", "The states at the Fermi level are averaged over about 0.1 eV.", "The formation energy is relative to hcp Y (ferromagnetic in r²SCAN, unlike the real metal; the moments lower that metal by about 40 meV per Y atom), hcp Mg and fcc Ir.", "Our list of phases has no other structure of this formula, so none was compared."], "values": {"formation_energy_eV_per_atom": -0.511, "energy_above_hull_meV_per_atom": 25, "cohesive_energy_eV_per_atom": 4.18, "band_gap_eV": 0.0, "states_at_fermi_level_per_eV_per_atom": 0.56, "unenhanced_sommerfeld_coefficient_mJ_per_K2_per_mol_of_atoms": 1.32, "density_g_per_cm3": 6.4, "volume_Å3_per_atom": 21.4, "magnetic_order": "none", "formation_energy_with_spin_orbit_eV_per_atom": -0.497, "band_gap_with_spin_orbit_eV": 0.0, "states_at_fermi_level_with_spin_orbit_per_eV_per_atom": 0.56, "dimensions_of_bonding": 3, "is_polar": false, "nearest_neighbours_Å": {"Mg–Ir": 2.74, "Y–Ir": 2.88}, "neighbours": {"Y": "3 Ir (2 at 2.88 and 1 at 2.94 Å) and 10 Mg (2 at 3.22, 4 at 3.39 and 4 at 3.44 Å)", "Mg": "3 Ir (2 at 2.74 and 1 at 2.77 Å), 4 Mg (2 at 2.93, 1 at 3.20 and 1 at 3.26 Å) and 5 Y (1 at 3.22, 2 at 3.39 and 2 at 3.44 Å)", "Ir": "6 Mg (4 at 2.74 and 2 at 2.77 Å) and 3 Y (2 at 2.88 and 1 at 2.94 Å)"}, "lowest_mixture_of_other_formulas": [{"formula": "YMgIr", "space_group": "Pnma", "share_of_atoms": 0.665, "formation_energy_eV_per_atom": -0.714, "structure_is_from": "OQMD"}, {"formula": "Mg29Ir4", "space_group": "F-43m", "share_of_atoms": 0.194, "formation_energy_eV_per_atom": -0.203, "structure_is_from": "the Materials Project"}, {"formula": "Y6Mg23Ir", "space_group": "Fm-3m", "share_of_atoms": 0.141, "formation_energy_eV_per_atom": -0.154, "structure_is_by_analogy": true}], "energy_above_that_mixture_meV_per_atom": 25}, "structure": {"cell": {"a": 4.154, "b": 9.883, "c": 8.341}, "sites": [["Y", "4c", 0, 0.0595, 0.25], ["Mg", "8f", 0, 0.3427, 0.0581], ["Ir", "4c", 0, 0.7615, 0.25]], "relaxed_in": "r²SCAN", "before_relaxation": {"source": "a guess, made by putting other elements into a known structure and scaling its cell", "space_group": "Cmcm", "cell": {"a": 4.143, "b": 9.705, "c": 8.621}, "sites": [["Y", "4c", 0, 0.0582, 0.25], ["Mg", "8f", 0, 0.3448, 0.0568], ["Ir", "4c", 0, 0.7581, 0.25]]}}, "notes_on_the_results": {"notes": ["No lower state came from starting with parallel or opposed spins."]}, "run_times": {"relaxation_and_ground_state": ["The learned potential PET-MAD, first guess at the structure, which DFT may not use (8 atoms): 9 s on 4 vCPUs (Intel Xeon).", "Our DFT code, r²SCAN single point, 8 runs (8 atoms): from 13 s (300 k-points, light settings) to 38 s (240 k-points, spin-polarised, light settings) on 4 vCPUs (Intel Xeon), summing to 3.3 min.", "Our DFT code, r²SCAN single point, 4 runs (16 atoms, spin-polarised, light settings): from 7 s (120 k-points) to 9 s (150 k-points) on 16 vCPUs (AMD EPYC), summing to 31 s.", "Our DFT code, r²SCAN relaxation (8 atoms, 240 k-points, 6 steps): 5 s on 16 vCPUs (AMD EPYC).", "Our DFT code, r²SCAN single point with band energies (8 atoms, 240 k-points, bands at 242 k-points): 11 s on 16 vCPUs (Intel Xeon).", "Our DFT code, r²SCAN single point with density of states (8 atoms, 108 k-points, 864-point k-mesh for the density of states): 27 s on 4 vCPUs (Intel Xeon).", "Our DFT code, r²SCAN+SOC single point with density of states (8 atoms, 108 k-points, 864-point k-mesh for the density of states): 26 s on 16 vCPUs (Intel Xeon).", "Together these used 35 vCPU-minutes."]}}